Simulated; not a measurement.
{"formula": "Sr8Au2In", "space_group": "C2/m", "property": "Mössbauer parameters", "of": {"nucleus": "197Au"}, "method": {"name": "r²SCAN", "program": "dft", "known_error": "Those of linear gold(I) were 11 to 38% too small, and those of square-planar gold(III) up to 1.9 mm/s off, most of all where the measured one is near zero."}, "notes": ["Spin–orbit coupling is left out, which can move the gradients at and beside Au and In. In our tests it moved some heavy elements' by next to nothing, and Bi's in Bi₂Se₃ by over half.", "The line was fitted to shifts from −1.47 to +2.45 mm/s, so one outside that range may be further off."], "structure": {"cell": {"a": 10.078, "b": 14.575, "c": 6.121, "beta": 103.86}, "sites": [["Sr", "4g", 0, 0.243, 0], ["Sr", "4i", 0.3709, 0, 0.1966], ["Sr", "8j", 0.1925, 0.1318, 0.5867], ["Au", "4h", 0, 0.3159, 0.5], ["In", "2a", 0, 0, 0]], "relaxed_in": "r²SCAN", "starting_structure": "a calculated one from the Alexandria database"}, "values": {"sites": {"Au": {"isomer_shift_mm_per_s": null, "quadrupole_splitting_mm_per_s": -1.05, "Vzz_1e21_V_per_m2": -9.87, "asymmetry": 0.19, "Vzz_axis": "along a"}}}, "ground_state": {"method": "r²SCAN", "program": "dft", "energy_above_hull_meV_per_atom": 74, "magnetic_order": "none"}, "notes_on_the_results": {"notes": ["The parameters are for atoms at rest. Velocities are for the γ ray of 77.3 keV. The splitting has the sign of eQVzz, for the ground level's tabulated quadrupole moment Q of +547 mb (Stone, IAEA, INDC(NDS)-0833, 2021).", "At Au the isomer shift comes out as +6.73 mm/s.", "By Löwdin's projections in the DFT code, Au's d orbitals hold 9.66 electrons, and dxy + dx²−y² − (dxz + dyz)/2 − dz² is 0.00, with z along the axis of Vzz. These counts move charge from anions to cations, so they compare only between sites with like neighbours, and to about 0.03 electron. A positive imbalance makes Vzz more positive, but uneven p orbitals, which aren't counted, often outweigh it.", "The isomer shift is against a source in Pt, from the density at the nucleus by a straight line that is fitted to the measured shifts of 12 sites. It misses those by nearly a fifth of their range, so the shift isn't given as a value."]}, "run_times": {"this_property": ["r²SCAN single point with electric field gradients (11 atoms, 441 k-points): 97 s on 4 vCPUs (Intel Xeon).", "r²SCAN single point with electric field gradients on a coarser k-mesh as a check (11 atoms, 200 k-points): 82 s on 4 vCPUs (Intel Xeon).", "r²SCAN single point (11 atoms, 200 k-points): 18 s on 16 vCPUs (AMD EPYC).", "Together these used 17 vCPU-minutes."]}}